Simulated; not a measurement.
{"formula": "YNi5B2", "space_group": "Immm", "property": "optical response and colour of a metal", "method": {"name": "r²SCAN", "program": "dft", "known_error": "In our tests on 21 metals, its reflectance near 633 nm missed the measured one by 4 percentage points in the median, but by 19 to 28 in copper, TiN and AuAl₂, and in an earlier test by 38 in VN."}, "notes": ["The spectrum is that of independent particles, without local fields or spin–orbit coupling. The free electrons' damping isn't calculated, but taken as 0.1 eV. The transitions between bands are smeared by 0.1 eV, and their lifetimes, which would smooth peaks and dips, are left out.", "A reflectance is a flat surface's at normal incidence, and the colour is that of its mirror reflection in daylight. They and ε are means over polarisations. The film is free-standing and has that mean ε, and the sunlight is AM1.5G. The sphere is far smaller than the wavelength, and a value for a range is a mean over photon energy.", "The lowest plasmon is taken as the first energy at which ε₁ rises through zero with an ε₂ under 2, or under 5 if that zero is sharp. The strongest peak of energy loss can lie far higher. Over 8 eV ε₁ often grazes zero, so the plasmon can be many eV wide, and another zero could have counted. Its energy hasn't been tested against measurement."], "structure": {"cell": {"a": 3.451, "b": 6.102, "c": 8.371}, "sites": [["Y", "2a", 0, 0, 0], ["Ni", "2d", 0.5, 0, 0.5], ["Ni", "8l", 0, 0.1911, 0.3407], ["B", "4j", 0.5, 0, 0.2624]], "relaxed_in": "r²SCAN", "starting_structure": "a calculated one from the Alexandria database"}, "values": {"unscreened_plasma_energy_of_free_electrons_eV": 4.32, "least_unscreened_plasma_energy_over_polarisations_eV": 3.33, "polarisation_of_plasmon_and_onset": "along b", "lowest_plasmon_eV": 17.88, "interband_onset_eV": null, "reflectance_percent": {"450 nm": 58, "550 nm": 60, "633 nm": 64, "650 nm": 65}, "permittivity_at_633_nm": {"ε1": -9.1, "ε2": 23}, "interband_ε2": {"0.5 eV": 46, "0.75 eV": 42, "1 eV": 50, "1.25 eV": 42, "1.5 eV": 34, "2 eV": 21, "3 eV": 12, "5 eV": 5.3}, "plasmonic_quality_−ε1/ε2_at_633_nm": 0.4, "colour_CIELAB": {"L*": 82, "a*": 1, "b*": 3, "C*": 3}, "sunlight_absorbed_by_an_opaque_piece_percent": 36, "daylight_through_a_10_nm_film_percent": 22, "width_of_hyperbolic_range_eV": 0.0, "absorption_of_a_small_sphere_in_water_um2_per_um3": {"400 to 700 nm": 16, "700 to 1350 nm": 3.8}, "mean_interband_ε2_from_800_to_2500_nm": 43}, "ground_state": {"method": "r²SCAN", "program": "dft", "energy_above_hull_meV_per_atom": 19, "magnetic_order": "none"}, "notes_on_the_results": {"notes": ["The free electrons' plasma energy is 4.32 eV (4.4 along a, 5.1 along b and 3.3 along c). The plasmon is given for light polarised along b, where the crystal conducts best. That polarisation's ε₁ first rises through zero at 5.09 eV, but with an ε₂ of 5.8 that is too damped to count as a plasmon. The lowest zero that is sharp, or has little loss, is the plasmon at 17.88 eV.", "Up to 8 eV, the mean ε₂ of the transitions between bands has a local peak of 50 at 1.0 eV. For light polarised along b, the ε₂ of the transitions between bands is already over 1 at 0.3 eV, the lowest energy that is looked at, so no onset is given. A clear window, in which it stays under 1 just above the plasmon, is looked for only where the plasmon lies under 5 eV.", "At 633 nm, by axis, ε is −5.2 + 20i along a, −14 + 23i along b and −8.0 + 25i along c. Depending on the polarisation, it reflects 59% along a, 69% along b and 64% along c, a contrast of 10 points.", "The absorption of a small sphere of it in water has no strong, clear peak between 0.5 and 5 eV, but rises to 78 μm² per μm³ by 5 eV. The sphere's plasmon needs ε₁ near −3.5 and a small ε₂.", "From 4.94 eV to 5.98 eV, ε₁ is negative for one polarisation and positive for another, and that is the widest of several such stretches. But to count as hyperbolic it has to be larger in size than ε₂ in both, and no such range is 0.05 eV wide. Within that stretch it comes nearest at 5.56 eV, where ε is −1.5 + 4.0i along a, −0.20 + 5.9i along b and 1.7 + 5.6i along c."]}, "run_times": {"this_property": ["r²SCAN single point with independent-particle optics (8 atoms, 720 k-points, 60 empty bands, k·p interpolation between the k-points): 57 min on 4 vCPUs (AMD EPYC)."]}}